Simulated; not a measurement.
{"formula": "CdMn2Br6", "space_group": "C2/m", "property": "Bader charges", "method": {"name": "r²SCAN+U+rVV10 (U = 1.7 eV on Mn), with Bader's analysis of the density", "program": "our DFT code", "known_error": "In our tests on over 100 crystals, our DFT code's and VASP's mean charges of an element differed by 0.01 e in the median, and by about 0.3 e at most, in perchlorates, where our DFT code's match a calculation with all the electrons."}, "notes": ["Sites are numbered by element in the order of the structure's list, and are given only where an element's atoms differ by 0.05 e or more.", "A Bader charge is not an oxidation state: in a salt it's usually smaller, and in an alloy it also counts how the atoms share the space.", "Our own script averages the atoms' charges, and gives any maximum of the density on a bond between two like atoms of a non-metal or metalloid to those atoms.", "The remaining notes are on the crystal's structure and ground state.", "In our tests on five chlorides and bromides, the gap in r²SCAN with a U was up to 1.5 eV too narrow.", "r²SCAN+U+rVV10 can choose the wrong magnetic order, or give one to a crystal that really has none."], "structure": {"cell": {"a": 16.861, "b": 3.9, "c": 7.738, "beta": 102.36}, "sites": [["Cd", "2a", 0, 0, 0], ["Mn", "4i", 0.3324, 0, 0.6653], ["Br", "4i", 0.1686, 0, 0.093], ["Br", "4i", 0.1687, 0, 0.5777], ["Br", "4i", 0.4966, 0, 0.745]], "relaxed_in": "r²SCAN+U+rVV10 (U = 1.7 eV on Mn)", "starting_structure": "a calculated one from the Alexandria database"}, "values": {"mean_charges_e": {"Cd": 1.08, "Mn": 1.35, "Br": -0.63}, "charges_of_unlike_sites_e": {"Br1": -0.63, "Br2": -0.68, "Br3": -0.58}, "mean_basin_volumes_Å3": {"Cd": 16.6, "Mn": 12.2, "Br": 34.4}}, "ground_state": {"method": "r²SCAN+U+rVV10", "program": "our DFT code", "energy_above_hull_meV_per_atom": 2, "magnetic_order": "antiferromagnetic"}, "run_times": {"this_property": ["Our DFT code, r²SCAN+U+rVV10 single point with Bader charges (18 atoms, 80 k-points, spin-polarised): 48 s on 16 vCPUs (Intel Xeon)."]}}